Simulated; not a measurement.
{"formula": "YCl3", "space_group": "C2/m", "property": "relaxed structure and ground state", "method": {"name": "vdW-DF-cx", "program": "VASP 6.6.1", "in_general": "The crystal is relaxed with density functional theory in VASP, a plane-wave PAW code, using vdW-DF-cx, a nonlocal van der Waals functional, with spin. DFT starts from a learned potential's guess (PET-MAD or PET-OMat) where that lies near the starting structure, and from the starting structure too where the guess goes far. A few collinear magnetic orders are tried wherever a moment survives, and the relaxation keeps the starting symmetry unless such an order lowers it. All this is at 0 K, for perfectly ordered crystals, without zero-point energy, spin–orbit coupling or a Hubbard U. VASP gives the energies, forces and stresses, and our own optimiser moves the atoms and the cell, with the stress corrected for the finite cutoff."}, "structure": {"cell": {"a": 6.819, "b": 11.843, "c": 6.506, "beta": 110.27}, "sites": [["Y", "4g", 0, 0.1657, 0], ["Cl", "4i", 0.2175, 0, 0.2449], ["Cl", "8j", 0.2423, 0.1797, 0.761]], "relaxed_in": "vdW-DF-cx", "starting_structure": "a measured one from the Crystallography Open Database", "before_relaxation": {"space_group": "C2/m", "cell": {"a": 6.92, "b": 11.94, "c": 6.44, "beta": 111}, "sites": [["Y", "4g", 0, 0.166, 0], ["Cl", "4i", 0.211, 0, 0.247], ["Cl", "8j", 0.229, 0.179, 0.76]]}}, "values": {"volume_Å3_per_atom": 30.8, "density_g_per_cm3": 2.63, "formation_energy_eV_per_atom": -2.466, "band_gap_eV": 4.65, "least_direct_gap_eV": 4.7, "magnetic_order": "none"}, "measured": ["Measured at an unlisted temperature: a = 6.920 Å, b = 11.940 Å, c = 6.440 Å and β = 111.00° (Templeton and Carter, Journal of Physical Chemistry 58, 940, 1954; COD 1528118). The relaxed volume is 0.8% smaller. In the measured cell, the relaxed fractional coordinates put every atom within 0.09 Å of its measured place."], "notes_on_the_results": {"notes": ["Relaxed YCl₃: space group C2/m, 8 atoms in the primitive cell, 30.80 Å³ per atom, 2.63 g/cm³", "Neighbours: Y has 6 Cl at 2.64 Å [YCl₆ octahedron, angles 83 to 94°]. Cl1 has 2 Y at 2.64 Å (96° apart). Cl2 has 2 Y at 2.64 Å (97° apart). The shortest Y–Y distance is 3.92 Å.", "The strongest bonds, judged by their lengths, form layers, and the shortest contact between those is Cl–Cl at 3.82 Å.", "Formation energy: −2.466 eV per atom, from hcp Y (space group P6_3/mmc) and Cl₂ molecules.", "Magnetism: no moments survive from a start with parallel spins.", "Band gap (vdW-DF-cx): 4.65 eV, indirect, from Γ to the zone-boundary point k = (0, 1, 0). The least direct gap is 4.70 eV, at the zone-boundary point k = (0, 1, 0). Here k is in the reciprocal axes of the conventional cell."]}, "run_times": {"this_calculation": ["VASP, vdW-DF-cx single point (8 atoms, 3×3×3 k-mesh, spin-polarised, light settings): 2.4 min on 16 vCPUs (Intel Xeon).", "The learned potential PET-OMat, finite-difference Hessian to precondition DFT's relaxation, 2 runs (8 atoms): 9 to 11 s each on 4 vCPUs (AMD EPYC).", "VASP, vdW-DF-cx relaxation, 2 runs (8 atoms): 4.9 min (3×3×3 k-mesh, 10 steps) and 5.7 min (100 k-points, 5 steps) on 16 vCPUs (AMD EPYC).", "VASP, vdW-DF-cx single point with band energies (8 atoms, 36 k-points, bands at 109 k-points): 2.0 min on 16 vCPUs (AMD EPYC).", "Together these used 4.0 vCPU-hours."]}}